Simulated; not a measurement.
{"formula": "EuUI6", "space_group": "C2/c", "property": "band gap", "method": {"name": "HSE06, without phonons or spin–orbit coupling", "program": "our DFT code", "known_error": "In our tests on three rock-salt chalcogenides of divalent europium, HSE06's gap was 1 to 1.5 eV narrower than the measured one, and we have no test on its other compounds."}, "notes": ["With divalent europium this gap depends on the code: VASP's is usually about 0.3 eV narrower than our DFT code's.", "HSE06 with spin–orbit coupling isn't set up here for magnets.", "Spin–orbit coupling, which is left out, splits a partly filled f shell, and may change this gap markedly.", "Coordinates of k are in the reciprocal axes of the conventional cell.", "The remaining notes are on the crystal's structure and ground state.", "r²SCAN can make the volume of a compound of divalent Eu 5% too small.", "A partly filled 5f shell has several states in r²SCAN, and a calculation can end in one that is up to 0.1 eV per atom above the lowest, with another gap and another ranking of the magnetic orders.", "The ground state's moments on uranium are the spins alone, without the orbital moments that spin–orbit coupling brings. The real moments on uranium, and their order, may be quite different, or they may vanish.", "The ground state's band edges weren't searched for again with spin–orbit coupling, so its gap with that may be too wide. The ground state's two gaps alone don't show whether spin–orbit coupling has inverted the bands.", "r²SCAN+rVV10 can choose the wrong magnetic order, or give one to a crystal that really has none."], "caution": "The crystal's structure or ground state is in some doubt; see the notes after the results.", "structure": {"cell": {"a": 7.745, "b": 13.294, "c": 14.244, "beta": 100.21}, "sites": [["Eu", "4e", 0, 0.0809, 0.25], ["U", "4e", 0, 0.4162, 0.25], ["I", "8f", 0.1148, 0.2564, 0.1217], ["I", "8f", 0.1169, 0.4221, 0.6249], ["I", "8f", 0.1384, 0.0842, 0.6214]], "relaxed_in": "r²SCAN+rVV10", "starting_structure": "a calculated one from the Open Quantum Materials Database"}, "values": {"band_gap_eV": 1.37, "gap_type": "direct", "valence_top_at": "Γ", "conduction_bottom_at": "Γ", "least_direct_gap_eV": 1.37, "band_gap_with_spin_orbit_eV": null}, "ground_state": {"method": "r²SCAN+rVV10", "program": "our DFT code", "energy_above_hull_meV_per_atom": 0, "band_gap_eV": 0.1, "band_gap_with_spin_orbit_eV": 0.07, "magnetic_order": "ferromagnetic", "kind_of_order_is_decided_in_this_method": false}, "notes_on_the_results": {"notes": ["Both edges belong to the majority spin.", "The valence bands are as high at a point near k = (0.33, 1, −0.33), to within 0.01 eV.", "The remaining notes are on the crystal's structure and ground state.", "The magnetic order is undecided, since the lowest states are too close to rank with confidence.", "r²SCAN puts europium's filled 4f states too high, so the real gap may be much wider than r²SCAN's. r²SCAN puts the filled 5f levels of uranium too high and the empty ones too low, so the real gap may be much wider than r²SCAN's, as it was by 1.5 to 2 eV in our tests of three dioxides."]}, "run_times": {"this_property": ["Our DFT code, HSE06 single point with band energies, 2 runs (16 atoms, 12 k-points, bands at 6 k-points, spin-polarised): 21 to 28 min each on 32 vCPUs (AMD EPYC).", "Our DFT code, PBEsol+U single point, 3 runs (16 atoms, 4 k-points, spin-polarised): 28 s to 5.4 min each on 4 vCPUs (AMD EPYC), summing to 7.2 min.", "Our DFT code, PBEsol+U search for the lowest filling of the orbitals (16 atoms, 4 k-points, spin-polarised, light settings): 3.8 min on 4 vCPUs (AMD EPYC).", "Together these used 27 vCPU-hours."]}}